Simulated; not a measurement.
{"formula": "Cs2CeCl4F2", "space_group": "C2/m", "property": "effective masses", "method": {"name": "r²SCAN+rVV10 without spin–orbit coupling or phonons, as the bare bands' conductivity masses, averaged over each edge's carriers at 300 K", "program": "The DFT code and BoltzTraP2 26.3.1"}, "notes": ["A carrier's mass is the harmonic mean over directions.", "The distance to the next band is the least at one k-point, among the states within 0.1 eV of the edge.", "A density-of-states mass gives the effective density of states at 300 K, and can lie under the conductivity mass where a band isn't parabolic.", "Values are capped at 50 mₑ. A heavier mass is only rough, and the interpolation's noise can make it far too light.", "Coordinates of k are in the reciprocal axes of the conventional cell.", "The remaining notes are on the crystal's structure and ground state.", "The gap of a halide in r²SCAN+rVV10 is typically 25 to 35% too narrow, by our tests."], "caution": "Some of these results are doubtful; see the notes after them.", "values": {"electron_mass_mₑ": "over 50", "electron_masses_by_direction_mₑ": {"along c": "over 50", "along b": "over 50", "normal to the bc plane": "over 50"}, "electron_density_of_states_mass_mₑ": 43, "effective_density_of_conduction_states_at_300_K_per_cm3": 7e+21, "conduction_bottom_at": "zone-boundary point k = (1, 0, −0.5)", "distance_to_the_next_conduction_band_eV": 0.15, "hole_mass_mₑ": 5.3, "hole_masses_by_direction_mₑ": {"along b": 2.7, "at 14° from [101]": 7.0, "at 24° from [10−1]": 16}, "hole_density_of_states_mass_mₑ": 9.9, "effective_density_of_valence_states_at_300_K_per_cm3": 7.8e+20, "valence_top_at": "near k = (0.11, 0, 0.33)", "distance_to_the_next_valence_band_eV": 0.0}, "structure": {"cell": {"a": 11.936, "b": 7.576, "c": 5.843, "beta": 100.42}, "sites": [["Cs", "4i", 0.3341, 0, 0.6782], ["Ce", "2a", 0, 0, 0], ["Cl", "8j", 0.1007, 0.2534, 0.7945], ["F", "4i", 0.1398, 0, 0.2736]], "relaxed_in": "r²SCAN+rVV10", "starting_structure": "a calculated one, made by putting other elements into a structure from the Materials Project or the Crystallography Open Database and relaxing it with the learned potential PET-OMat"}, "ground_state": {"method": "r²SCAN+rVV10", "program": "dft", "energy_above_hull_meV_per_atom": 27, "magnetic_order": "none"}, "notes_on_the_results": {"notes": ["The conduction band comes within 0.02 eV of its bottom at a point near k = (0.11, 0, 0.33) too.", "Electrons, whose edge lies at the zone-boundary point k = (1, 0, −0.5): 2500 mₑ along c, 22000 along b and 83000 normal to the bc plane, with a harmonic mean of 6600. Their band comes within 0.02 eV of that edge at a point near k = (0.11, 0, 0.33), where the gap counts as direct. Their density-of-states mass, with all bands and valleys, is 42.7 mₑ. At the edge's own wavevector, the next band lies 0.17 eV higher. Among the states within 0.1 eV of the edge, that vertical distance falls to about 0.15 eV.", "The conduction band may be cerium's 4f, which r²SCAN misplaces."], "on_the_method": {"known_error": "We have no test on bands as narrow as its electrons' and holes', whose masses depend strongly on the functional, and whose real carriers often hop as small polarons."}}, "run_times": {"this_property": ["r²SCAN+rVV10 single point with band energies, 5 runs (9 atoms, 36 k-points): from 5 s (bands at 67 k-points) to 17 s (bands at 320 k-points) on 16 vCPUs, summing to 57 s.", "r²SCAN+rVV10 single point with band energies (9 atoms, 36 k-points, bands at 2 k-points): 12 s on 4 vCPUs (Intel Xeon).", "BoltzTraP2, band interpolation and Boltzmann transport (9 atoms, 12 bands, 589 irreducible k-points): 12 s on 4 vCPUs (AMD EPYC).", "Together these used 17 vCPU-minutes."]}}